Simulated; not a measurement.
{"material": "Ag(111) on SrMoO₄(001) (scheelite structure)", "family": "metal films on oxides and halides", "design": {"metal": "Ag(111)", "substrate": "SrMoO4(001)"}, "interface": "Ag(111) on SrMoO₄(001) (scheelite structure)", "metal_structure": "fcc", "model": "A clean film on a clean face, at 0 K. It is strained to a common cell with at least six of its atoms to a layer, and never to a smaller one or a multiple of that, even where the two lattices match, so it usually meets the face at many different sites. The work of adhesion is the work to part them, or twice the metal's surface energy if that is less. The contact angle follows from it by the Young–Dupré equation.", "method": "r²SCAN+rVV10 with PAW at 450 eV, in the DFT code. The learned potential PET-MAD searched for the face's reconstruction and the film's placing, and DFT relaxed the lowest that it found, with the ceramic's lower half held and the film's outer layers rigid. There is no dipole correction. Each material's crystal and surface energy, and an insulator's band edges, were calculated once beforehand, and aren't among this design's timed runs.", "check_against_measurements": {"summary": "The work of adhesion was compared with published wetting, mostly read at second hand (Harding 1970, Ogino 1973, Li 1992, Gladkikh 2015, and others). Nearly all is of liquid drops, whose works were divided by 0.78, the median ratio of the liquids' measured tensions to the calculated surface energies. On 46 pairs, changes were 0.73 J/m² off, against 0.84 for predicting none, but changes of substrate alone were no better than predicting none, and Fe, Co and Ni on silica came out about 1 J/m² too low. So the least change is supported only for a change of metal. A single contact angle, fitted to all pairs, does better, at 0.60. Pairs that reacted in the laboratory were left out, though some are allowed here, such as Ti on MgO. The angle was not scored, and the height and the barrier are unchecked. Three pairs that were found later, on Y₂O₃ and BaTiO₃, were missed by 0.4 to 0.6 J/m², and leave those figures nearly as they are. Only 16 of the listed crystals were compared, so the rest are unchecked, as are films of Sb, Bi and compounds.", "properties": {"work of adhesion": {"bar": "missed, with an error in a change of 0.73 J/m² where at most 0.45 was allowed, and 73% of signs right where 80% were needed", "least_change_taken_as_resolved": "0.8 J/m²"}}, "failed": {"a work of adhesion's change between two substrates": "an error in a change of 0.68 J/m², against a bar of 0.45 and 0.60 for predicting no change"}}, "known_limit": "The work to part is the strained film's, while the metal's surface energy is the unstrained one. The contact angle, the cap on the work of adhesion and any interface energy therefore mix the two, and may be biased where the strain changes the film's area by over 5%, as it does in this cell. The size of that bias wasn't calculated.", "warnings": ["A barrier below about 1 eV may be no barrier at all, since r²SCAN's Fermi level stops near its own conduction edge, which lies up to 0.8 eV below HSE06's.", "There is no Hubbard U, and no spin unless the metal is a magnet, so electrons that pass to the oxide's cations are poorly described."], "work_of_adhesion_J_per_m2": 0.51, "work_to_part_J_per_m2": 0.51, "work_to_part_before_sides_relax_J_per_m2": 0.54, "work_to_part_by_PET_MAD_J_per_m2": 0.31, "given_back_as_sides_relax_J_per_m2": {"film": 0.01, "ceramic": 0.02}, "contact_angle_degrees": 126, "metal_surface_energy_J_per_m2": 1.24, "ceramic_surface_energy_mean_of_both_faces_J_per_m2": 0.67, "first_layer_above_highest_ceramic_atom_angstrom": 2.44, "first_layer_to_nearest_ceramic_atom": {"Ag–O": {"least_angstrom": 2.52, "mean_angstrom": 2.92, "film_atoms": 15, "film_atoms_near_the_least": 7, "near_means_within_angstrom": 0.35}, "Ag–Sr": {"least_angstrom": 3.48, "mean_angstrom": 4.0, "film_atoms": 15, "film_atoms_near_the_least": 6, "near_means_within_angstrom": 0.35}, "Ag–Mo": {"least_angstrom": 3.6, "mean_angstrom": 4.12, "film_atoms": 15, "film_atoms_near_the_least": 6, "near_means_within_angstrom": 0.35}}, "in_the_top_angstrom_of_a_cell_of_the_bare_face": "2 O, 1 Sr and 1 Mo", "area_angstrom2": 116.0, "film_principal_strains": [0.057, 0.0171], "angle_as_laid_between_film_shortest_in_plane_bond_and_face_shortest_repeat_degrees": 14.0, "k_mesh": [3, 3, 1], "electron_barrier_with_HSE06_edges_eV": 0.95, "ceramic_HSE06_gap_on_its_mesh_eV": 5.23, "barrier_range_over_the_middle_atoms_eV": 0.16, "barrier_definition": "The bulk's HSE06 conduction edge, lined up on the electrostatic potential at the slab's middle atoms, less the slab's r²SCAN+rVV10 Fermi level. The range is the span of those atoms' line-ups. That span is between single sites of a thin, relaxed slab, and isn't the mean's error. In 173 test designs the innermost atoms alone moved the mean by at most about 0.25 eV.", "bulk_HSE06_and_r2SCAN_edges_seconds_on_16_CPUs": 236, "crystals": ["SrMoO₄ is indexed in I41/a, with a = 5.385 Å, c = 11.894 Å, as DFT relaxed it. It started from the Crystallography Open Database's entry 4001303, which PET-MAD relaxed first."], "structure_relaxed_by_PET_MAD": {"cell_angstrom": [[10.769, 0.0, 0.0], [0.0, 10.769, 0.0], [0.0, 0.0, 31.249]], "elements": ["O", "O", "O", "O", "O", "O", "O", "O", "Sr", "Sr", "Sr", "Sr", "Mo", "Mo", "Mo", "Mo", "O", "O", "O", "O", "O", "O", "O", "O", "O", "O", "O", "O", "O", "O", "O", "O", "Sr", "Sr", "Sr", "Sr", "Mo", "Mo", "Mo", "Mo", "O", "O", "O", "O", "O", "O", "O", "O", "O", "O", "O", "O", "O", "O", "O", "O", "Sr", "Sr", "Sr", "Sr", "Mo", "Mo", "Mo", "Mo", "O", "O", "O", "O", "O", "O", "O", "O", "O", "O", "O", "O", "O", "O", "O", "O", "Sr", "Sr", "Sr", "Sr", "Mo", "Mo", "Mo", "Mo", "O", "O", "O", "O", "O", "O", "O", "O", "Ag", "Ag", "Ag", "Ag", "Ag", "Ag", "Ag", "Ag", "Ag", "Ag", "Ag", "Ag", "Ag", "Ag", "Ag", "Ag", "Ag", "Ag", "Ag", "Ag", "Ag", "Ag", "Ag", "Ag", "Ag", "Ag", "Ag", "Ag", "Ag", "Ag", "Ag", "Ag", "Ag", "Ag", "Ag", "Ag", "Ag", "Ag", "Ag", "Ag", "Ag", "Ag", "Ag", "Ag", "Ag", "Ag", "Ag", "Ag", "Ag", "Ag", "Ag", "Ag", "Ag", "Ag", "Ag", "Ag", "Ag", "Ag", "Ag", "Ag"], "positions_angstrom": [[0.824, 3.875, 5.501], [0.824, 9.26, 5.501], [6.209, 3.875, 5.501], [6.209, 9.26, 5.501], [4.562, 1.513, 5.5], [4.562, 6.898, 5.5], [9.947, 1.513, 5.5], [9.947, 6.898, 5.5], [2.694, 5.385, 6.461], [2.694, 0.0, 6.461], [8.079, 5.385, 6.461], [8.079, 0.0, 6.461], [0.002, 2.693, 6.497], [0.002, 8.078, 6.497], [5.386, 2.693, 6.497], [5.386, 8.078, 6.497], [4.092, 3.539, 7.417], [4.092, 8.924, 7.417], [9.476, 3.539, 7.417], [9.476, 8.924, 7.417], [1.297, 1.846, 7.415], [1.297, 7.231, 7.415], [6.682, 1.846, 7.415], [6.682, 7.231, 7.415], [4.119, 0.786, 8.418], [4.119, 6.171, 8.418], [9.503, 0.786, 8.418], [9.503, 6.171, 8.418], [1.269, 4.599, 8.419], [1.269, 9.984, 8.419], [6.654, 4.599, 8.419], [6.654, 9.984, 8.419], [2.693, 2.692, 9.389], [2.693, 8.077, 9.389], [8.078, 2.692, 9.389], [8.078, 8.077, 9.389], [0.001, 10.769, 9.388], [0.001, 5.384, 9.388], [5.386, 10.769, 9.388], [5.386, 5.384, 9.388], [4.629, 4.112, 10.367], [4.629, 9.497, 10.367], [10.014, 4.112, 10.367], [10.014, 9.497, 10.367], [0.756, 1.272, 10.367], [0.756, 6.657, 10.367], [6.14, 1.272, 10.367], [6.14, 6.657, 10.367], [3.454, 1.269, 11.454], [3.447, 6.658, 11.478], [8.831, 1.262, 11.461], [8.833, 6.648, 11.447], [1.938, 4.129, 11.46], [1.939, 9.508, 11.447], [7.317, 4.116, 11.45], [7.323, 9.496, 11.476], [0.002, 2.694, 12.343], [0.002, 8.078, 12.343], [5.384, 2.69, 12.354], [5.385, 8.075, 12.366], [2.698, 10.77, 12.42], [2.69, 5.388, 12.443], [8.081, 10.767, 12.439], [8.074, 5.384, 12.417], [1.442, 0.804, 13.403], [1.427, 6.182, 13.426], [6.818, 0.786, 13.426], [6.808, 6.169, 13.404], [3.957, 4.592, 13.422], [3.966, 9.984, 13.405], [9.329, 4.584, 13.404], [9.346, 9.977, 13.421], [1.389, 3.518, 14.407], [1.394, 8.915, 14.392], [6.754, 3.472, 14.448], [6.788, 8.879, 14.484], [4.016, 1.909, 14.462], [3.976, 7.256, 14.478], [9.389, 1.881, 14.416], [9.391, 7.256, 14.391], [0.034, 0.028, 15.329], [-0.038, 5.363, 15.336], [5.363, -0.019, 15.355], [5.414, 5.394, 15.35], [2.712, 2.758, 15.332], [2.647, 8.076, 15.342], [8.06, 2.64, 15.331], [8.129, 8.075, 15.344], [1.922, 1.564, 16.375], [1.785, 6.906, 16.358], [7.306, 1.388, 16.335], [7.39, 6.841, 16.372], [3.465, 4.01, 16.334], [3.419, 9.286, 16.376], [8.823, 3.848, 16.376], [8.974, 9.262, 16.357], [16.03, 13.706, 18.79], [13.136, 12.921, 18.811], [21.043, 12.249, 18.838], [18.153, 11.567, 18.752], [16.739, 16.586, 18.844], [13.906, 15.805, 18.738], [11.018, 15.119, 18.844], [18.911, 14.458, 18.792], [17.425, 19.485, 18.818], [14.63, 18.711, 18.793], [11.72, 17.96, 18.748], [19.644, 17.291, 18.794], [15.313, 10.842, 18.843], [12.409, 20.841, 18.813], [20.325, 20.167, 18.751], [17.68, 13.188, 21.072], [14.786, 12.473, 21.097], [11.925, 11.728, 21.108], [19.802, 11.007, 21.073], [18.399, 16.049, 21.099], [15.509, 15.336, 21.096], [12.663, 14.599, 21.084], [20.526, 13.894, 21.11], [19.1, 18.922, 21.08], [16.226, 18.222, 21.113], [13.362, 17.466, 21.052], [21.262, 16.778, 21.089], [16.963, 21.099, 21.102], [14.067, 20.34, 21.1], [11.188, 19.617, 21.062], [19.308, 12.662, 23.396], [16.436, 11.944, 23.396], [13.564, 11.226, 23.396], [10.692, 10.508, 23.396], [20.026, 15.534, 23.396], [17.154, 14.816, 23.396], [14.282, 14.098, 23.396], [11.41, 13.38, 23.396], [20.744, 18.406, 23.396], [17.872, 17.688, 23.396], [15.0, 16.97, 23.396], [12.128, 16.252, 23.396], [18.59, 20.56, 23.396], [15.718, 19.842, 23.396], [12.846, 19.124, 23.396], [15.957, 13.619, 25.749], [13.085, 12.902, 25.749], [20.983, 12.184, 25.749], [18.111, 11.466, 25.749], [16.675, 16.491, 25.749], [13.803, 15.773, 25.749], [10.931, 15.055, 25.749], [18.829, 14.337, 25.749], [17.393, 19.363, 25.749], [14.521, 18.645, 25.749], [11.649, 17.927, 25.749], [19.547, 17.209, 25.749], [15.239, 10.748, 25.749], [12.367, 20.799, 25.749], [20.265, 20.081, 25.749]]}, "structure_relaxed_by_DFT": {"cell_angstrom": [[10.769, 0.0, 0.0], [0.0, 10.769, 0.0], [0.0, 0.0, 31.249]], "elements": ["O", "O", "O", "O", "O", "O", "O", "O", "Sr", "Sr", "Sr", "Sr", "Mo", "Mo", "Mo", "Mo", "O", "O", "O", "O", "O", "O", "O", "O", "O", "O", "O", "O", "O", "O", "O", "O", "Sr", "Sr", "Sr", "Sr", "Mo", "Mo", "Mo", "Mo", "O", "O", "O", "O", "O", "O", "O", "O", "O", "O", "O", "O", "O", "O", "O", "O", "Sr", "Sr", "Sr", "Sr", "Mo", "Mo", "Mo", "Mo", "O", "O", "O", "O", "O", "O", "O", "O", "O", "O", "O", "O", "O", "O", "O", "O", "Sr", "Sr", "Sr", "Sr", "Mo", "Mo", "Mo", "Mo", "O", "O", "O", "O", "O", "O", "O", "O", "Ag", "Ag", "Ag", "Ag", "Ag", "Ag", "Ag", "Ag", "Ag", "Ag", "Ag", "Ag", "Ag", "Ag", "Ag", "Ag", "Ag", "Ag", "Ag", "Ag", "Ag", "Ag", "Ag", "Ag", "Ag", "Ag", "Ag", "Ag", "Ag", "Ag", "Ag", "Ag", "Ag", "Ag", "Ag", "Ag", "Ag", "Ag", "Ag", "Ag", "Ag", "Ag", "Ag", "Ag", "Ag", "Ag", "Ag", "Ag", "Ag", "Ag", "Ag", "Ag", "Ag", "Ag", "Ag", "Ag", "Ag", "Ag", "Ag", "Ag"], "positions_angstrom": [[0.824, 3.875, 5.501], [0.824, 9.26, 5.501], [6.209, 3.875, 5.501], [6.209, 9.26, 5.501], [4.562, 1.513, 5.5], [4.562, 6.898, 5.5], [9.947, 1.513, 5.5], [9.947, 6.898, 5.5], [2.694, 5.385, 6.461], [2.694, 0.0, 6.461], [8.079, 5.385, 6.461], [8.079, 0.0, 6.461], [0.002, 2.693, 6.497], [0.002, 8.078, 6.497], [5.386, 2.693, 6.497], [5.386, 8.078, 6.497], [4.092, 3.539, 7.417], [4.092, 8.924, 7.417], [9.476, 3.539, 7.417], [9.476, 8.924, 7.417], [1.297, 1.846, 7.415], [1.297, 7.231, 7.415], [6.682, 1.846, 7.415], [6.682, 7.231, 7.415], [4.119, 0.786, 8.418], [4.119, 6.171, 8.418], [9.503, 0.786, 8.418], [9.503, 6.171, 8.418], [1.269, 4.599, 8.419], [1.269, 9.984, 8.419], [6.654, 4.599, 8.419], [6.654, 9.984, 8.419], [2.693, 2.692, 9.389], [2.693, 8.077, 9.389], [8.078, 2.692, 9.389], [8.078, 8.077, 9.389], [0.001, 10.769, 9.388], [0.001, 5.384, 9.388], [5.386, 10.769, 9.388], [5.386, 5.384, 9.388], [4.629, 4.112, 10.367], [4.629, 9.497, 10.367], [10.014, 4.112, 10.367], [10.014, 9.497, 10.367], [0.756, 1.272, 10.367], [0.756, 6.657, 10.367], [6.14, 1.272, 10.367], [6.14, 6.657, 10.367], [3.452, 1.253, 11.418], [3.449, 6.643, 11.435], [8.835, 1.247, 11.42], [8.836, 6.632, 11.412], [1.935, 4.142, 11.419], [1.936, 9.523, 11.415], [7.319, 4.131, 11.418], [7.321, 9.51, 11.436], [0.001, 2.695, 12.367], [0.002, 8.08, 12.366], [5.385, 2.692, 12.373], [5.384, 8.078, 12.39], [2.695, 10.771, 12.416], [2.688, 5.388, 12.427], [8.081, 10.768, 12.424], [8.077, 5.385, 12.412], [1.44, 0.813, 13.383], [1.428, 6.194, 13.394], [6.819, 0.795, 13.394], [6.812, 6.179, 13.381], [3.955, 4.591, 13.392], [3.963, 9.979, 13.384], [9.33, 4.58, 13.385], [9.34, 9.97, 13.396], [1.393, 3.557, 14.321], [1.395, 8.944, 14.32], [6.759, 3.511, 14.363], [6.779, 8.904, 14.402], [4.012, 1.878, 14.36], [3.982, 7.241, 14.402], [9.386, 1.85, 14.34], [9.391, 7.236, 14.319], [0.038, 0.033, 15.378], [-0.036, 5.367, 15.376], [5.357, -0.015, 15.385], [5.422, 5.407, 15.382], [2.716, 2.758, 15.232], [2.649, 8.08, 15.266], [8.058, 2.647, 15.246], [8.127, 8.088, 15.262], [1.926, 1.592, 16.288], [1.791, 6.925, 16.285], [7.289, 1.431, 16.263], [7.394, 6.881, 16.31], [3.486, 3.975, 16.245], [3.412, 9.27, 16.313], [8.83, 3.826, 16.301], [8.96, 9.264, 16.277], [16.035, 13.704, 18.75], [13.144, 12.921, 18.764], [21.056, 12.25, 18.788], [18.168, 11.546, 18.711], [16.729, 16.573, 18.797], [13.898, 15.822, 18.709], [11.025, 15.124, 18.798], [18.913, 14.462, 18.752], [17.431, 19.472, 18.769], [14.646, 18.705, 18.753], [11.708, 17.973, 18.712], [19.648, 17.286, 18.756], [15.327, 10.833, 18.794], [12.422, 20.846, 18.772], [20.36, 20.171, 18.715], [17.686, 13.188, 21.0], [14.791, 12.467, 21.022], [11.93, 11.732, 21.04], [19.806, 11.016, 21.005], [18.394, 16.056, 21.028], [15.508, 15.33, 21.027], [12.662, 14.601, 21.013], [20.532, 13.891, 21.03], [19.102, 18.925, 21.002], [16.237, 18.216, 21.042], [13.364, 17.477, 20.991], [21.264, 16.776, 21.022], [16.969, 21.094, 21.028], [14.07, 20.344, 21.024], [11.201, 19.619, 21.004], [19.302, 12.656, 23.286], [16.43, 11.938, 23.286], [13.558, 11.22, 23.286], [10.686, 10.502, 23.286], [20.02, 15.528, 23.286], [17.148, 14.81, 23.286], [14.276, 14.092, 23.286], [11.404, 13.374, 23.286], [20.738, 18.4, 23.286], [17.866, 17.682, 23.286], [14.994, 16.964, 23.286], [12.122, 16.246, 23.286], [18.584, 20.554, 23.286], [15.712, 19.836, 23.286], [12.84, 19.118, 23.286], [15.951, 13.613, 25.639], [13.079, 12.896, 25.639], [20.977, 12.178, 25.639], [18.105, 11.46, 25.639], [16.669, 16.485, 25.639], [13.797, 15.767, 25.639], [10.926, 15.049, 25.639], [18.823, 14.331, 25.639], [17.387, 19.357, 25.639], [14.515, 18.639, 25.639], [11.644, 17.921, 25.639], [19.541, 17.203, 25.639], [15.233, 10.742, 25.639], [12.362, 20.793, 25.639], [20.259, 20.075, 25.639]]}, "run_times": ["search of a film's placings with PET-MAD (156 atoms): 122 s on 16 vCPUs (AMD EPYC).", "r²SCAN+rVV10 relaxation of a slab, 5 runs (60 to 156 atoms): 110 to 976 s each on 16 vCPUs (AMD EPYC, Intel Xeon).", "r²SCAN+rVV10 levels of a slab (156 atoms): 258 s on 16 vCPUs (AMD EPYC)."]}